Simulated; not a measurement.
{"formula": "La2MnZrS6", "space_group": "P2_1/c", "property": "band gap and magnetic moments under pressure", "method": {"name": "r²SCAN, from cells of slightly less and more volume with the shape and atoms relaxed, at 0 K", "program": "dft", "known_error": "In our tests of r²SCAN on nine mostly stiff crystals without moments, the gap's dE/d ln V was on average 1.0 eV from the measured one and its dE/dP 7 meV per GPa, though a soft crystal's error per GPa can be many times that, and those tests say nothing of a magnet's slopes."}, "notes": ["The remaining notes are on the crystal's structure and ground state.", "r²SCAN can choose the wrong magnetic order, or give one to a crystal that really has none."], "caution": "The crystal's structure or ground state is in some doubt; see the notes after the results.", "structure": {"cell": {"a": 6.564, "b": 7.227, "c": 11.515, "beta": 123.81}, "sites": [["La", "4e", 0.2122, 0.0958, 0.7467], ["Mn", "2a", 0, 0, 0], ["Zr", "2d", 0.5, 0, 0.5], ["S", "4e", 0.1252, 0.1863, 0.4435], ["S", "4e", 0.2632, 0.6914, 0.4418], ["S", "4e", 0.3657, 0.0314, 0.2472]], "relaxed_in": "r²SCAN", "starting_structure": "a calculated one from the Alexandria database"}, "values": {"gap_slope_with_pressure_meV_per_GPa": -55.3, "gap_slope_with_log_volume_eV": 4.09, "least_direct_gap_slope_with_log_volume_eV": 3.3, "log_moment_slope_with_log_volume": 0.1, "hydrostatic_bulk_modulus_GPa": 74.0}, "ground_state": {"method": "r²SCAN", "program": "dft", "energy_above_hull_meV_per_atom": 15, "band_gap_eV": 1.45, "magnetic_order": "antiferromagnetic"}, "notes_on_the_results": {"notes": ["With 2% less and more volume (steps of 0.02 in ln V), and the shape and atoms relaxed, in the same magnetic order, the pressure changes by +1.54 and −1.42 GPa, which is a bulk modulus of 74.0 GPa. Each 1% of volume changes a by 0.47%, b by 0.21% and c by 0.39%, and the angles too.", "The r²SCAN gap changes by −83 meV when squeezed and by +81 meV when stretched, so dE/d ln V is 4.09 eV and dE/dP is −55.3 meV per GPa.", "The least direct gap changes by −67 meV when squeezed and by +65 meV when stretched, so its dE/d ln V is 3.30 eV and its dE/dP is −44.6 meV per GPa.", "The integral of the spin density's size, which is 0.49 μB per atom, changes by −0.21% when squeezed and by +0.19% when stretched, so d ln m/d ln V is 0.10.", "The remaining notes are on the crystal's structure and ground state.", "Without a U, the gap in r²SCAN of a compound with moments on an open d shell can be several times too narrow."]}, "run_times": {"this_property": ["r²SCAN relaxation in a fixed cell, 11 runs (40 atoms, 48 k-points, spin-polarised): from 1.9 min (3 steps) to 3.2 min (4 steps) on 16 vCPUs (AMD EPYC), summing to 27 min.", "r²SCAN single point with band energies, 3 runs (40 atoms, 48 k-points, bands at 54 k-points, spin-polarised): 93 s to 1.8 min each on 16 vCPUs (AMD EPYC), summing to 5.1 min.", "Together these used 8.5 vCPU-hours."]}}